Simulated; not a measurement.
{"formula": "Rb4NaCe3S8", "space_group": "R-3m", "property": "relaxed structure and formation energy", "method": {"name": "r²SCAN+rVV10", "program": "dft", "known_error": "On compounds with a large volume per atom in our tests, it missed measured formation enthalpies by 0.06 eV per atom and volumes by 1.7% on average. Its competing phases and elements may have used any of our builds. Put on one zero, their energies agreed within 0.13 meV per atom in nine of ten, but about one magnetic run in fifty ended in another state."}, "notes": ["A learned potential took the relaxation's first steps, and DFT finished it. No distortion of lower symmetry was looked for, except any that an order of spins or orbitals brings, so the crystal may be unstable against one.", "The hull is built from a list of measured and predicted phases of these elements, in the same method. Most of those were relaxed by a learned potential and then loosely by DFT, which in a few left the potential's cell as it was.", "The states at the Fermi level are averaged over about 0.1 eV.", "A label such as Rb1 counts that element's sites, in the structure's order.", "The formation energy is relative to bcc Rb, bcc Na, fcc Ce and orthorhombic S₈.", "Our list of phases has no other structure of this formula, so none was compared.", "r²SCAN leaves the 4f electron of trivalent Ce at the Fermi level, which can make an insulator a metal. A partly filled 4f shell has several states in r²SCAN, and a calculation can end in one that is up to 0.1 eV per atom above the lowest.", "r²SCAN+rVV10 can give a metal moments that are too large, or that the real one lacks, and can choose the wrong order.", "The moment on Ce is the spin alone, without the orbital moment, which opposes the spin and is usually larger."], "caution": "Some of these results are doubtful; see the notes after them.", "structure": {"cell": {"a": 8.333, "c": 22.636}, "sites": [["Rb", "3a", 0, 0, 0], ["Rb", "9e", 0.5, 0, 0], ["Na", "3b", 0, 0, 0.5], ["Ce", "9d", 0.5, 0, 0.5], ["S", "6c", 0, 0, 0.2327], ["S", "18h", 0.1579, 0.8421, 0.1023]], "relaxed_in": "r²SCAN+rVV10", "before_relaxation": {"source": "a calculated one from the Alexandria database", "space_group": "R-3m", "cell": {"a": 8.43, "c": 22.814}, "sites": [["Rb", "3a", 0, 0, 0], ["Rb", "9e", 0.5, 0, 0], ["Na", "3b", 0, 0, 0.5], ["Ce", "9d", 0.5, 0, 0.5], ["S", "6c", 0, 0, 0.2317], ["S", "18h", 0.1564, 0.8436, 0.103]]}}, "values": {"formation_energy_eV_per_atom": -1.884, "energy_above_hull_meV_per_atom": 14, "cohesive_energy_eV_per_atom": 4.52, "band_gap_eV": 0.0, "states_at_fermi_level_per_eV_per_atom": 0.92, "unenhanced_sommerfeld_coefficient_mJ_per_K2_per_mol_of_atoms": 2.16, "density_g_per_cm3": 3.81, "volume_Å3_per_atom": 28.36, "magnetic_order": "ferromagnetic", "kind_of_order_is_decided_in_this_method": false, "net_moment_μB_per_formula_unit": 1.0, "dimensions_of_bonding": 3, "is_polar": false, "nearest_neighbours_Å": {"Ce–S": 2.76, "Na–S": 2.92, "Rb–S": 3.25}, "neighbours": {"Rb1": "6 S at 3.25 Å", "Rb2": "6 S (2 at 3.31 and 4 at 3.39 Å) [RbS₆ octahedron, angles 77 to 103°]", "Na": "6 S at 2.92 Å [NaS₆ octahedron, angles 83 to 97°]", "Ce": "6 S (4 at 2.76 and 2 at 2.83 Å) [CeS₆ octahedron, angles 84 to 96°]", "S1": "3 Ce at 2.83 Å and 3 Rb at 3.31 Å", "S2": "2 Ce at 2.76 Å, 1 Na at 2.92 Å and 3 Rb (1 at 3.25 and 2 at 3.39 Å)"}, "lowest_mixture_of_other_formulas": [{"formula": "Rb3NaCe2S6", "space_group": "C2/m", "share_of_atoms": 0.75, "formation_energy_eV_per_atom": -1.821, "structure_is_from": "Alexandria"}, {"formula": "RbCeS2", "space_group": "R-3m", "share_of_atoms": 0.25, "formation_energy_eV_per_atom": -2.128, "structure_is_from": "the Materials Project"}], "energy_above_that_mixture_meV_per_atom": 14}, "notes_on_the_results": {"notes": ["Through its 6 S, Na shares edges with 6 Ce. Through its 6 S, Ce shares edges with 2 Na and 4 Ce. That count leaves out Rb.", "The magnetic order is undecided, since the lowest states are too close to rank with confidence.", "Any gap is under 0.05 eV. Its Fermi level lies less than 0.1 eV above a gap of about 1.0 eV, with 1 electron between them for every 16 atoms, and less than 0.1 eV below a gap of about 0.4 eV, with 2 holes between them for every 16 atoms."]}, "run_times": {"relaxation_and_ground_state": ["The learned potential PET-MAD, first guess at the structure, which DFT may not use (16 atoms): 12 s on 4 vCPUs (AMD EPYC).", "r²SCAN+rVV10 single point (16 atoms, 25 k-points, spin-polarised): 92 s on 4 vCPUs (AMD EPYC).", "r²SCAN+rVV10 single point, 4 runs (16 atoms, spin-polarised): from 23 s (108 k-points, light settings) to 3.7 min (8×8×8 k-mesh) on 16 vCPUs, summing to 7.4 min.", "r²SCAN+rVV10 single point (32 atoms, 256 k-points, spin-polarised): 12 min on 32 vCPUs (AMD EPYC).", "r²SCAN+rVV10 relaxation (16 atoms, 108 k-points, spin-polarised, 5 steps): 3.2 min on 16 vCPUs (Intel Xeon).", "r²SCAN+rVV10 single point (16 atoms, 108 k-points, light settings): 21 s on 4 vCPUs (Intel Xeon).", "r²SCAN+rVV10 single point, 4 runs (spin-polarised): from 10 s (32 atoms, 49 k-points, light settings) to 2.1 min (16 atoms, 8×8×8 k-mesh) on 16 vCPUs, summing to 4.5 min.", "r²SCAN+rVV10 single point, with its SCF unconverged (32 atoms, 256 k-points, spin-polarised): 8.2 min on 16 vCPUs (AMD EPYC).", "r²SCAN+rVV10 single point with band energies, 3 runs (16 atoms, 8×8×8 k-mesh, spin-polarised): from 94 s (bands at 22 k-points) to 3.7 min (bands at 27 k-points) on 16 vCPUs, summing to 7.5 min.", "Together these used 15 vCPU-hours."]}}